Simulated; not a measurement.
{"formula": "SrMgIn2Al", "space_group": "I-4m2", "property": "orbital make-up of the electronic states", "method": {"name": "r²SCAN, with Löwdin's projections of the states", "program": "our DFT code", "known_error": "In our tests on 61 crystals, our DFT code and VASP agreed within 0.05 eV on a centre and 1 point on a share nine times in ten, but another choice of orbitals often changes a share by 10 to 60% of itself, and typically moves a centre by 0.1 eV, or by 0.3 for an early metal's d and 0.7 for a metal's p."}, "notes": ["Our DFT code projects the states on free atoms' orbitals, made orthogonal by Löwdin's method, and our own script averages over energy, so counts and shares are approximate.", "A shell's centre is the mean energy of the middle 80% of its filled states, over all its element's atoms, and its marks are the means around their 10% and 90% points. Its count includes its share of the bonds, so a formally empty shell has one too.", "Energies are from the Fermi level, and states are counted down to −17 eV. A shell may have gaps between its marks, so its centre is a mean and needn't be a level. Weight in a distant band can pull a mark far out, and the centre too.", "Densities of states are of both spins, and are converged to about 5%, except beside narrow peaks and in dips. Those at the Fermi level are averaged over about 0.1 eV, so beside a steep edge they take in its tail.", "The rest of the states lies in shells that aren't named, such as most elements' outer s, or in no orbital, as between the atoms. Most metals' empty p shells aren't projected on, so their neighbours' counts and shares take in part of that weight.", "The empty d shell of Sr is projected on for the shares, and not for the counts.", "The d shell of Sr is wide enough to take in part of the neighbours' states, so its weight at the Fermi level can be too high.", "These states are calculated without spin–orbit coupling, which would split In 5p."], "structure": {"cell": {"a": 4.598, "c": 12.429}, "sites": [["Sr", "2a", 0, 0, 0], ["Mg", "2c", 0, 0.5, 0.25], ["In", "4e", 0, 0, 0.3856], ["Al", "2d", 0, 0.5, 0.75]], "relaxed_in": "r²SCAN", "starting_structure": "a calculated one from the Alexandria database"}, "values": {"filled_shells": {"In 5s": {"electrons_per_atom": 1.2, "centre_eV": -6.13, "lower_mark_eV": -8.1, "upper_mark_eV": -2.5}, "In 5p": {"electrons_per_atom": 2.9, "centre_eV": -2.35, "lower_mark_eV": -5.7, "upper_mark_eV": -0.6}, "Al 3p": {"electrons_per_atom": 2.4, "centre_eV": -3.01, "lower_mark_eV": -6.8, "upper_mark_eV": -0.9}}, "states_at_the_fermi_level_per_eV_per_atom": 0.23, "mean_states_per_eV_per_atom_in_ranges_from_the_fermi_level": {"−1.5 to 0 eV": 0.42, "−0.3 to 0 eV": 0.22, "0 to 0.3 eV": 0.27, "0 to 1.5 eV": 0.36}, "shares_at_the_fermi_level_percent": {"In 5p": 51, "Sr 4d": 23, "Al 3p": 10, "In 5s": 4, "the rest": 11}, "states_at_the_fermi_level_per_eV_per_atom_of_its_element": {"Sr 4d": 0.26, "In 5s": 0.023, "In 5p": 0.29, "Al 3p": 0.12}}, "ground_state": {"method": "r²SCAN", "program": "our DFT code", "energy_above_hull_meV_per_atom": 9, "magnetic_order": "none"}, "notes_on_the_results": {"notes": ["Within 1.5 eV of the Fermi level the density of states, per eV and atom and averaged over about 0.1 eV, is highest (0.72) at −1.40 eV. It stays above half of that from −2.33 to −0.63 eV, which reaches beyond those 1.5 eV. Within 1.5 eV of the Fermi level it is lowest (0.22) at −0.20 eV."]}, "run_times": {"this_property": ["Our DFT code, r²SCAN single point with density of states, 2 runs (5 atoms, 8×8×8 k-mesh, 15×15×15 k-mesh for the density of states): 48 to 52 s each on 4 vCPUs (AMD EPYC).", "Of these, the runs added for the analysis of the shells (methods run: r²SCAN) used 3.2 vCPU-minutes.", "Of these, the runs added for the analysis of the Fermi level (methods run: r²SCAN) used 3.5 vCPU-minutes.", "A calculation may also rest on runs that weren't added for it."]}}